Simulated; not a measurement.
{"property": "core-level binding energies and their shifts (XPS)", "surface": "bare amorphous InGaZnO₄", "species": "SiH3(NMe2) ((dimethylamino)silane), adsorbed whole. Its Si is bonded to 1 O of the surface; its N is bonded to 1 Zn of the surface.", "structure_from": "r²SCAN+rVV10 in our DFT code relaxed it, after a search with a learned potential. It's the lowest structure found in which the adsorbate stays whole, but the search also met a lower product of a reaction. In that functional it lies at -2.23 eV from the clean slab and the free adsorbate.", "series": ["Core levels after adsorption of the dimethylaminosilanes on bare amorphous InGaZnO₄, changing the number of amino groups", "Core levels after adsorption of the monoaminosilanes on bare amorphous InGaZnO₄, changing the amino group"], "slab": "The slab was cut from a glass that the learned potential PET-MAD-S 1.6 quenched from the melt, and that r²SCAN+rVV10 relaxed to zero stress. Its lower part is held, and carries three split water molecules. That potential placed the water, and annealed the slab, and r²SCAN+rVV10 then chose among several forms. Here its cell has 51 O, 12 Zn, 12 In, 12 Ga, 15 H, Si, 2 C and N in all, on 1.16 nm², which makes 0.86 of the added species per nm². This is one patch of 1.2 nm² of one glass, whose sites differ from each other and from other patches'.", "definition": "A binding energy is the energy that takes one electron out of that atom's core shell, with the other electrons relaxed and the nuclei held, as in the main line of an X-ray photoelectron spectrum (XPS). It counts from the clean face's vacuum level, with the substrate's own lines held where they are on the clean face, as spectra are aligned in practice. A measured spectrum counts from the sample's Fermi level, and so lies several eV lower, so it's the distances between the lines here, the substrate's included, that compare with one. A shift is this line less the other, so that a positive one is a higher binding energy. Its initial-state part is the change in the depth of the shell's Kohn–Sham level without a hole, and its final-state part is the rest, which is negative where the hole is better screened. Satellites, multiplets and vibrations are left out.", "method": "Plane-wave PAW DFT in VASP 6.6.1, in r²SCAN, HSE06 and PBEsol, all on that one structure, with a cutoff of 450 eV, real-space projectors, Gaussian smearing of 0.05 eV, the Γ point, and the Coulomb kernel cut off across the vacuum. The PAW files are O, Zn, In_d, Ga_d, H, Si_GW, C and N_GW. Each energy is the difference of two self-consistent total energies, with and without the hole (ΔSCF). The hole is spherical and has no spin, and the rest of the core is frozen. The runs have no spin. The electron leaves the slab. Our own classical correction turns the thin slab, with a hole in every cell, into a thick solid with one hole. It treats the hole as a charge in a layered dielectric (after Komsa and Pasquarello, Phys. Rev. Lett. 110, 095505, 2013), whose permittivity is the slab's own answer to a field in r²SCAN. With a hole the bands' fillings are held, with few or no empty bands, so VASP's warnings of too few bands and of their order are expected. The energy is minimised until a step gains under 3 meV, or for at most 16 steps (twice, if those still gain over 30), in PBEsol from the ground state's orbitals, and then in each other functional from the last one's. That aims at the state which grows out of the ground state, though where the hole pulls an empty level down, electrons can drift into it. Charges are Bader's, from critic2, and count the hole's own. They're only a rough guide to a shift, since a hole makes its atom's basin swell, and the border between two atoms of one element moves easily. So a species' gain of Bader electrons overstates what the hole draws from the slab, most of all where its atom is bonded to the surface. A bond here is a distance within about 0.4 Å of the sum of two covalent radii.", "scale": "The calculation gives only differences, so each functional is made to match one measured line of each element, which no shift depends on: Si 2p3/2 at 107.1 eV in SiH4 gas (our estimate from the 107.3 eV that Ozaki et al., 2016 give for Si 2p, which we take for the doublet's centre); N 1s at 405.52 eV in NH3 gas (as given by Jana and Herbert, 2023); C 1s at 290.84 eV in CH4 gas (as given by Wang and Chong, 2025); Zn 2p3/2 at 1021.8 eV from the Fermi level in zinc (as given by the X-Ray Data Booklet), with HSE06 made to match r²SCAN on ZnMe2 gas instead; O 1s at 539.9 eV in H2O gas (as given by Ozaki et al., 2016); Ga 2p3/2 at 1116.4 eV from the Fermi level in gallium (as given by the X-Ray Data Booklet), with HSE06 made to match r²SCAN on GaMe3 gas instead; In 3d5/2 at 443.9 eV from the Fermi level in indium (as given by the X-Ray Data Booklet), with HSE06 made to match r²SCAN on InMe3 gas instead. ", "known_errors": "Our lab check was on OH, water and small molecules on oxides, half of them on TiO₂. r²SCAN missed 14 measured shifts between two lines of one element in one sample by 0.30 eV on average, or 11% of their mean size (HSE06 by 0.31 eV and PBEsol by 0.29 eV), and by 1.1 at most, and had the right sign in 14 of the 14 of 0.2 eV or more. It missed 4 distances between lines of unlike elements by 0.34 eV on average, or 0.16% (HSE06 by 0.26 eV and PBEsol by 0.53 eV), and by 0.5 at most. That met our own marks. It had no case like this one, with such a species on this sort of substrate, so these values' errors may be larger. The scale of Zn, Ga and In is set in a metallic crystal, and carries over to other materials less well. On such scales r²SCAN's binding energies of gases were off from measurements by -0.1 to +0.1 eV for Sn, -1.2 to -0.3 eV for Ti, -1.1 to -0.3 eV for Cr, +0.3 to +0.4 eV for Fe and +0.2 to +0.9 eV for Co (at most 0.3%), and no other element was tested. A distance between such a line and another element's has that error too, and shifts between like compounds should be surer. On the molecules by which we chose the PAW files, r²SCAN's shifts differed on average from those of all-electron PySCF, whose whole core relaxes, by 0.18 eV for Si (7%; 6 molecules; 0.11 eV in the final-state part alone), 0.04 eV for N (1%; 8 molecules; 0.02 eV in the final-state part alone), 0.05 eV for C (1%; 10 molecules; 0.03 eV in the final-state part alone), 0.14 eV for Zn (6%; 3 molecules; 0.29 eV in the final-state part alone), 0.03 eV for O (2%; 8 molecules; 0.05 eV in the final-state part alone), 0.04 eV for Ga (2%; 4 molecules; 0.29 eV in the final-state part alone) and 0.04 eV for In (2%; 3 molecules; 0.08 eV in the final-state part alone). In tests on a few insulators and semiconductors, a line moved by 0.03 eV on average and 0.16 at most with the holes twice as far apart, at the same coverage (21 holes, in PBEsol); by 0.03 eV on average and 0.10 at most with a thicker slab (9 holes, in PBEsol); by 0.01 eV on average and 0.08 at most with a finer k-mesh (15 holes, in PBEsol); by 0.03 eV on average and 0.13 at most with a cutoff of 600 eV and exact projectors (9 holes, in r²SCAN). Between our thin slabs of one compound, the distance of the substrate's own lines from each other varies by up to about 0.4 eV (0.7 in SrTiO₃). No shift of a surface species from a free molecule was checked against measurements, and such a one also has the error of the face's vacuum level. The lines are for this coverage, and include the field of the species in the other cells. In three PBEsol tests outside metals, a quarter of the coverage moved a line by 0.14 to 0.37 eV, or 14 to 27% of the species' change to the vacuum level. A line also depends on its structure: bonds 0.02 Å shorter moved one molecule's Hf 4f by 0.22 eV.", "substrate": {"about": "Its own lines are of a hole on one atom near the clean slab's middle, which is only 5 Å under its outermost atoms, moved by their initial-state shifts to the mean of that element's atoms there.", "binding_energy_eV": {"In 3d5/2": {"r²SCAN": 450.38, "HSE06": 450.5, "PBEsol": 450.19}, "Ga 2p3/2": {"r²SCAN": 1123.01, "HSE06": 1123.15, "PBEsol": 1122.76}, "Zn 2p3/2": {"r²SCAN": 1027.16, "HSE06": 1027.3, "PBEsol": 1027.0}, "O 1s": {"r²SCAN": 536.04, "HSE06": 536.05, "PBEsol": 536.09}}, "standard_deviation_of_those_atoms'_levels_in_r²SCAN_eV": {"In": 0.25, "Ga": 0.2, "Zn": 0.23, "O": 0.27}, "electronic_permittivity_in_the_slab's_middle_in_r²SCAN": 4.2, "change_of_the_vacuum_level_from_the_clean_face's_in_r²SCAN_eV": -0.6}, "lines": [{"line": "Si 2p3/2", "atom": "Si1", "which_is": "Si in SiH3(NMe2), bonded to 3 H and N, and to O of the surface", "atoms_like_it_with_itself": 1, "bond_lengths_ang": {"H": [1.49, 1.5, 1.61], "N": [1.93], "surface O": [1.8]}, "height_over_the_clean_face's_outermost_heavy_atom_ang": 0.5, "binding_energy_eV": {"r²SCAN": 106.73, "HSE06": 106.84, "PBEsol": 106.58}, "shifts": [{"from": "free SiH3(NMe2)'s Si bonded to 3 H and N", "eV": {"r²SCAN": 0.02, "HSE06": 0.11, "PBEsol": -0.1}, "initial-state_part_in_r²SCAN_eV": 1.65, "final-state_part_in_r²SCAN_eV": -1.63}], "in_r²SCAN": {"bader_charge_without_and_with_the_hole_e": [2.83, 2.15], "species'_gain_of_bader_electrons_with_the_hole": 0.38, "correction_for_the_hole's_images_already_included_eV": 2.87}}, {"line": "N 1s", "atom": "N2", "which_is": "N in SiH3(NMe2), bonded to 2 C and Si, and to Zn of the surface", "atoms_like_it_with_itself": 1, "bond_lengths_ang": {"C": [1.47, 1.48], "Si": [1.93], "surface Zn": [2.0]}, "height_over_the_clean_face's_outermost_heavy_atom_ang": 0.4, "binding_energy_eV": {"r²SCAN": 404.51, "HSE06": 404.61, "PBEsol": 404.65}, "shifts": [{"from": "free SiH3(NMe2)'s N bonded to 2 C and Si", "eV": {"r²SCAN": 0.17, "HSE06": 0.24, "PBEsol": 0.14}, "initial-state_part_in_r²SCAN_eV": 1.92, "final-state_part_in_r²SCAN_eV": -1.75}], "in_r²SCAN": {"bader_charge_without_and_with_the_hole_e": [-1.38, -1.27], "species'_gain_of_bader_electrons_with_the_hole": 0.3, "correction_for_the_hole's_images_already_included_eV": 2.89}}, {"line": "C 1s", "atom": "C3", "which_is": "C in SiH3(NMe2), bonded to 3 H and N", "atoms_like_it_with_itself": 2, "bond_lengths_ang": {"H": [1.09, 1.09, 1.1], "N": [1.48]}, "height_over_the_clean_face's_outermost_heavy_atom_ang": 1.2, "binding_energy_eV": {"r²SCAN": 291.16, "HSE06": 291.22, "PBEsol": 291.1}, "shifts": [{"from": "free SiH3(NMe2)'s C bonded to 3 H and N", "eV": {"r²SCAN": -0.38, "HSE06": -0.33, "PBEsol": -0.44}, "initial-state_part_in_r²SCAN_eV": 0.88, "final-state_part_in_r²SCAN_eV": -1.26}], "in_r²SCAN": {"bader_charge_without_and_with_the_hole_e": [0.28, -0.8], "species'_gain_of_bader_electrons_with_the_hole": 0.19, "range_of_the_like_atoms'_initial-state_shifts_from_this_one_eV": [0.0, 0.33], "correction_for_the_hole's_images_already_included_eV": 2.99}}, {"line": "Zn 2p3/2", "atom": "Zn4", "which_is": "surface Zn bonded to 3 O, and to N of the species", "atoms_like_it_with_itself": 1, "bond_lengths_ang": {"O": [1.96, 1.98, 2.05], "species N": [2.0]}, "height_over_the_clean_face's_outermost_heavy_atom_ang": -1.5, "binding_energy_eV": {"r²SCAN": 1027.32, "HSE06": 1027.44, "PBEsol": 1027.18}, "shifts": [{"from": "the substrate's own line", "eV": {"r²SCAN": 0.16, "HSE06": 0.14, "PBEsol": 0.19}, "initial-state_part_in_r²SCAN_eV": 0.18, "final-state_part_in_r²SCAN_eV": -0.02}], "in_r²SCAN": {"bader_charge_without_and_with_the_hole_e": [1.25, 1.83], "correction_for_the_hole's_images_already_included_eV": 2.65}}, {"line": "O 1s", "atom": "O5", "which_is": "surface O bonded to Ga and In, and to Si of the species", "atoms_like_it_with_itself": 1, "bond_lengths_ang": {"Ga": [1.83], "In": [2.12], "species Si": [1.8]}, "height_over_the_clean_face's_outermost_heavy_atom_ang": -0.1, "binding_energy_eV": {"r²SCAN": 536.86, "HSE06": 536.87, "PBEsol": 536.92}, "shifts": [{"from": "the substrate's own line", "eV": {"r²SCAN": 0.83, "HSE06": 0.82, "PBEsol": 0.83}, "initial-state_part_in_r²SCAN_eV": 0.42, "final-state_part_in_r²SCAN_eV": 0.41}], "in_r²SCAN": {"bader_charge_without_and_with_the_hole_e": [-1.39, -0.85], "correction_for_the_hole's_images_already_included_eV": 2.75}}], "agreement_of_the_functionals": {"shifts_whose_sign_they_agree_on": 4, "shifts_whose_sign_they_disagree_on": 1, "their_mean_span": "0.10 eV, or 31% of the shifts' mean size"}, "clean_face's_top_atoms'_binding_energies_in_r²SCAN_eV": ["Zn bonded to 3 O, 3.0 Å deep: 1027.48", "Zn bonded to 3 O, 1.9 Å deep: 1028.13", "O bonded to Ga and In, 0.0 Å deep: 535.19", "O bonded to 2 Ga and Zn, 3.1 Å deep: 536.43", "O bonded to Zn and 2 Ga, 0.9 Å deep: 537.14", "O bonded to Ga, Zn and In, 2.0 Å deep: 536.06", "O bonded to Ga, Zn and In, 2.1 Å deep: 536.50", "O bonded to 3 Ga, 2.8 Å deep: 535.98", "O bonded to 3 Ga, 1.5 Å deep: 537.15", "O bonded to 2 Ga, 0.4 Å deep: 535.70"], "structure": {"about": "In Å, with z along the outward normal. The atoms with lines are numbered, and the rest of the species and the slab's nearest atoms follow.", "cell_ang": [[10.829, 0.0, 0.0], [0.318, 10.751, 0.0], [0.0, 0.0, 24.0]], "atoms": ["Si1 0.00 0.00 0.00", "N2 -0.77 -1.77 -0.08", "C3 -2.03 -1.81 0.69", "Zn4 -1.18 -2.04 -2.02", "O5 0.83 1.48 -0.59", "H -1.35 0.63 -0.07", "H 1.30 -0.75 -0.59", "H 0.39 -0.02 1.44", "C 0.13 -2.80 0.47", "H -0.33 -3.79 0.38", "H 0.35 -2.62 1.52", "H 1.08 -2.80 -0.07", "H -2.46 -2.82 0.66", "H -1.85 -1.54 1.74", "H -2.75 -1.11 0.27", "Ga 0.39 2.77 -1.81", "O -3.00 -2.29 -2.69", "O -0.77 -0.15 -2.45", "O 0.05 -3.39 -2.95", "In 2.42 0.61 -1.69", "O 2.00 -0.78 -3.14", "O -3.08 -4.99 -0.85", "O 1.71 2.36 -3.03", "Zn 1.36 5.82 -2.00", "Ga -2.06 1.16 -2.81", "O -1.48 2.76 -2.07", "O 0.19 4.56 -1.37", "Zn 2.02 -2.64 -2.92", "O 3.05 6.51 -2.15", "Ga -3.49 -4.02 -2.35", "Ga -0.51 -3.75 -4.71", "In 0.28 -0.19 -4.32", "O -0.39 -1.97 -5.31", "O -2.24 -5.17 -3.32", "Ga -2.00 -6.13 -1.75"]}, "run_times": ["the ground state of a slab in VASP, in PBEsol and then r²SCAN and then HSE06, with its answer to a field (106 atoms): 1,276 s on 16 vCPUs (AMD EPYC).", "a core hole of a slab in VASP, in PBEsol and then r²SCAN and then HSE06, 5 runs (106 atoms): 847 to 1,194 s each on 16 vCPUs (AMD EPYC, Intel Xeon)."]}